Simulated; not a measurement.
{"formula": "InNb3O9", "space_group": "P2_1", "property": "spontaneous polarisation and its reversal", "method": {"name": "r²SCAN, by the Berry phase along a path from a relaxed non-polar structure, at 0 K", "program": "The DFT code, with our own scripts for that structure, the path, the branch and the barrier", "known_error": "In our tests on 22 ferroelectric phases, the polarisation at 0 K was typically 28% from the one measured at finite temperature and usually too high, by half or more in all five with barriers under 5 meV per atom. At worst it was 6.6 times the measured one in SrBi₂Ta₂O₉ and 3.5 times in Sn₂P₂S₆, or 1.9 and 2.3 times other published values, which we took up only after seeing those misses. No measurement tests the barrier or the field."}, "notes": ["The polarisation is the change from the reference, a non-polar structure halfway to the reversed crystal, on the one branch that the Berry phase follows over 6 points of a path from there to the crystal, which are interpolated and not relaxed. It is the charge that this route carries, and one that moves other atoms, or turns whole molecules, can give another size or the opposite sign.", "The reference was relaxed with its symmetry held, and is given with its own axes, origin and order of sites.", "The shifts of the crystal's sites run from the reference to the crystal, and are measured from the mean of the O atoms.", "The reference is the top of the path. Another route could be easier.", "The ideal field comes from the path's steepest slope of the energy against the polarisation, with the whole crystal turning over at once. Real crystals switch at far lower fields, by moving the walls between domains, if they don't break down first.", "Of six far references that were found, DFT was given only the two that a learned potential, PET-OMat, chose after relaxing each itself. No value here is the potential's.", "The remaining notes are on the crystal's structure and ground state.", "In a wide-gap oxide of Ti, V, Nb, Ta, Mo or W, the gap in r²SCAN is typically 0 to 15% below the measured edge of absorption, by our tests."], "caution": "Some of these results are doubtful; see the notes after them.", "values": {"spontaneous_polarisation_μC_per_cm2": 4.4, "switching_barrier_upper_bound_meV_per_atom": 5.0, "polar_well_depth_upper_bound_meV_per_atom": 5.0, "ideal_switching_field_upper_bound_MV_per_cm": 25.4, "its_components_along_the_axes_μC_per_cm2": {"b": 4.4}, "quanta_between_branches_μC_per_cm2": {"b": 38.1}, "shifts_along_the_polarisation_Å": {"In": 0.14, "Nb1": -0.24, "Nb2": 0.14, "Nb3": 0.16, "O1": -0.05, "O2": -0.03, "O3": -0.04, "O4": 0.04, "O5": 0.02, "O6": -0.01, "O7": -0.02, "O8": 0.05, "O9": 0.03}, "reference_band_gap_eV": 3.05, "reference_energy_above_the_crystal_meV_per_atom": 5.0, "reference_structure": {"space_group": "P2_1/m", "cell": {"a": 5.117, "b": 7.393, "c": 8.281, "beta": 91.68}, "sites": [["In", "2e", 0.0263, 0.25, 0.4409], ["Nb", "2a", 0, 0, 0], ["Nb", "4f", 0.4761, 0.0091, 0.6973], ["O", "2e", 0.1084, 0.25, 0.9765], ["O", "2e", 0.3209, 0.25, 0.6498], ["O", "2e", 0.3949, 0.25, 0.3168], ["O", "4f", 0.1491, 0.5697, 0.7848], ["O", "4f", 0.2546, 0.5533, 0.4703], ["O", "4f", 0.3304, 0.5613, 0.1196]]}}, "structure": {"cell": {"a": 5.095, "b": 7.496, "c": 8.265, "beta": 91.67}, "sites": [["In", "2a", 0.0255, 0, 0.4447], ["Nb", "2a", 0.0096, 0.1989, 0], ["Nb", "2a", 0.4703, 0.7595, 0.6941], ["Nb", "2a", 0.482, 0.243, 0.7011], ["O", "2a", 0.1183, 0.9743, 0.9759], ["O", "2a", 0.1535, 0.6569, 0.7815], ["O", "2a", 0.1513, 0.2956, 0.7919], ["O", "2a", 0.248, 0.2903, 0.4734], ["O", "2a", 0.2661, 0.6808, 0.4715], ["O", "2a", 0.3224, 0.2919, 0.1246], ["O", "2a", 0.3306, 0.6679, 0.1184], ["O", "2a", 0.3201, 0.988, 0.6512], ["O", "2a", 0.3877, 0.9856, 0.3156]], "relaxed_in": "r²SCAN", "starting_structure": "a calculated one from the Alexandria database"}, "ground_state": {"method": "r²SCAN", "program": "dft", "energy_above_hull_meV_per_atom": 58, "magnetic_order": "none"}, "notes_on_the_results": {"notes": ["The path has a gap at every point that was calculated.", "The search went on to far references, which take a large shear, or a shift of over 1.2 Å for some atom or 0.56 Å as a root mean square. Their paths' values are printed only for comparison, since a real crystal may well not switch by so long a route.", "A far one, in space group C222_1, lies 141 meV per atom above the crystal. Its unrelaxed path's barrier is 308 meV per atom, and it carries 80.5 μC/cm².", "A far one, in space group C222_1, lies 141 meV per atom above the crystal. Its unrelaxed path's barrier is 311 meV per atom, and it carries 71.7 μC/cm²."]}, "run_times": {"this_property": ["r²SCAN relaxation, 5 runs (26 atoms): from 9 s (24 k-points, 2 steps) to 37 s (36 k-points, 19 steps) on 16 vCPUs (AMD EPYC), summing to 96 s.", "r²SCAN single point, 3 runs (26 atoms, 144 k-points): 11 to 19 s each on 16 vCPUs (AMD EPYC), summing to 49 s.", "r²SCAN single point with band energies, 6 runs (26 atoms): from 7 s (36 k-points, bands at 17 k-points) to 17 s (36 k-points, bands at 100 k-points) on 16 vCPUs (AMD EPYC), summing to 75 s.", "r²SCAN single point with band energies, 2 runs (26 atoms, 24 k-points, bands at 18 k-points): 29 to 30 s each on 4 vCPUs (AMD EPYC).", "r²SCAN single point with Berry-phase polarisation, 8 runs (26 atoms): from 1.7 min to 2.7 min (both of those: 60 k-points) on 4 vCPUs (AMD EPYC), summing to 20 min.", "r²SCAN single point with Berry-phase polarisation, 19 runs (26 atoms, 100 k-points): 58 s to 1.9 min each on 16 vCPUs (AMD EPYC), summing to 23 min.", "The learned potential PET-OMat, screening of polarisation-switching paths (26 atoms, 6 paths): 35 s on 4 vCPUs (Intel Xeon).", "Together these used 8.5 vCPU-hours."]}}